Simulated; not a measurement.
{"formula": "C12H9I2N3Pb", "space_group": "Cc", "property": "surface energy and band edges", "of": {"face": "(1 1 -1)", "terminations": ["I (out of HI), with H at 1.09 Å, 2 H (out of H2I) at 1.44 Å and 2 H at 1.62 Å beneath it as cut", "I (out of H2I), with H at 1.00 Å, H at 1.30 Å, H (out of HI) at 1.48 Å and CH at 1.70 Å beneath it as cut"]}, "method": {"name": "r²SCAN+rVV10 on a slab", "program": "dft"}, "notes": ["The cut isn't flat, but goes round some atoms.", "The cut breaks 2.0 Pb–I (3.36 to 3.38 Å) bonds per nm², besides 2.0 H–I (3.06 to 3.12 Å) contacts, for the two new faces together.", "The slab's two sides differ, so its energy and stress are their means, and any pair of numbers is in the order of the terminations.", "The slab is bare and stoichiometric. A learned potential (PET-OMat) chose its cut.", "The values leave out spin–orbit coupling."], "caution": "Some of these results are doubtful; see the notes after them.", "structure": {"cell": {"a": 9.89, "b": 19.403, "c": 8.159, "beta": 115.74}, "sites": [["Pb", "4a", 0.0049, 0.0427, 0.0054], ["C", "4a", 0.0188, 0.3407, 0.0823], ["C", "4a", 0.0345, 0.7869, 0.5939], ["C", "4a", 0.057, 0.277, 0.1857], ["C", "4a", 0.1179, 0.2752, 0.3765], ["C", "4a", 0.1369, 0.1529, 0.3661], ["C", "4a", 0.1574, 0.2132, 0.4671], ["C", "4a", 0.339, 0.2935, 0.0269], ["C", "4a", 0.365, 0.353, 0.1338], ["C", "4a", 0.3749, 0.2303, 0.1101], ["C", "4a", 0.4371, 0.2258, 0.302], ["C", "4a", 0.4656, 0.289, 0.3989], ["C", "4a", 0.4669, 0.1624, 0.3953], ["N", "4a", 0.0326, 0.4014, 0.1683], ["N", "4a", 0.0765, 0.1529, 0.1861], ["N", "4a", 0.4277, 0.3506, 0.3138], ["H", "4a", 0.0097, 0.4456, 0.0964], ["H", "4a", 0.0824, 0.4064, 0.3048], ["H", "4a", 0.1355, 0.3224, 0.4546], ["H", "4a", 0.171, 0.1033, 0.4335], ["H", "4a", 0.2046, 0.2101, 0.6141], ["H", "4a", 0.2898, 0.2991, 0.8803], ["H", "4a", 0.3328, 0.4034, 0.0711], ["H", "4a", 0.3541, 0.1831, 0.0313], ["H", "4a", 0.4425, 0.115, 0.3171], ["I", "4a", 0.2585, 0.0444, 0.862], ["I", "4a", 0.2531, 0.4469, 0.6624]], "relaxed_in": "r²SCAN+rVV10", "starting_structure": "a measured one from the Crystallography Open Database", "slab": {"atoms": 162, "thickness_A": 21.0, "surface_cell": {"a": 9.71, "b": 10.89, "gamma": 107.3}}}, "values": {"mean_surface_energy_J_per_m2": null, "ionisation_energy_eV": null, "electron_affinity_eV": null}, "ground_state": {"method": "r²SCAN+rVV10", "program": "dft", "energy_above_hull_meV_per_atom": 147, "magnetic_order": "none"}, "notes_on_the_results": {"notes": ["As cut, the slab has an electric field inside, from a polar cut or from charge that passes between its sides, and it wasn't relaxed. Another termination of this face needn't have one. Such a field tilts a slab's levels, and makes its energy depend on its thickness. So its figures are unreliable, and none is given as a value.", "The remaining notes are on the crystal's structure and ground state.", "Spin–orbit coupling narrows the gap in r²SCAN+rVV10 little, if at all. In our tests on such compounds of Pb, Bi or Po, that gap was typically 20 to 30% narrower than HSE06's, which may itself be too wide."], "on_the_method": {"known_error": "None applies, since it gives no value."}}, "run_times": {"this_property": ["The learned potential PET-OMat, first guess at the structure, which DFT may not use (54 atoms): 23 s on 4 vCPUs (Intel Xeon).", "The learned potential PET-OMat, screening and relaxations of candidate slabs, 8 runs: from 7 s (at most 128 atoms) to 20 min (at most 200 atoms, 7 faces) on 16 vCPUs, summing to 49 min.", "r²SCAN+rVV10 single point, 20 runs: from 8 s (54 atoms, 20 k-points) to 13 min (270 atoms, 21 k-points, cell with vacuum) on 16 vCPUs, summing to 49 min.", "r²SCAN+rVV10 relaxation in a fixed cell, 5 runs (4 k-points, cell with vacuum): from 49 s (108 atoms, 15 steps) to 10 min (270 atoms, 10 steps) on 16 vCPUs, summing to 30 min.", "r²SCAN+rVV10 single point with band energies, 3 runs: from 22 s (54 atoms, 20 k-points, bands at 1 k-point) to 9.1 min (270 atoms, 4 k-points, bands at 14 k-points, cell with vacuum) on 16 vCPUs (Intel Xeon), summing to 15 min.", "HSE06 single point with band energies (54 atoms, 20 k-points, bands at 2 k-points): 2.0 min on 32 vCPUs (Intel Xeon).", "HSE06 single point (162 atoms, 1 k-point, cell with vacuum): 2.0 min on 16 vCPUs (Intel Xeon).", "Together these used 39 vCPU-hours.", "These runs were for 8 cuts of its faces together."]}}